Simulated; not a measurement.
{"formula": "Zr2Te2Se", "space_group": "P-3m1", "property": "band gap", "method": {"name": "HSE06, without phonons or spin–orbit coupling, but for the values that name the coupling", "program": "dft", "known_error": "In our tests HSE06 closed several narrow gaps, of up to 0.3 eV, and an optical one of 0.75 eV. A zero can also be false where the real crystal has a lower symmetry."}, "notes": ["The calculation keeps the crystal's symmetry, so it could miss a gap that needs orbitals or charges to order, or atoms to pair."], "structure": {"cell": {"a": 3.926, "c": 9.995}, "sites": [["Zr", "2d", "1/3", "2/3", 0.1489], ["Te", "2d", "1/3", "2/3", 0.6687], ["Se", "1a", 0, 0, 0]], "relaxed_in": "r²SCAN+rVV10", "starting_structure": "a calculated one from the Alexandria database"}, "values": {"band_gap_eV": 0.0, "band_gap_with_spin_orbit_eV": 0.0}, "ground_state": {"method": "r²SCAN+rVV10", "program": "dft", "energy_above_hull_meV_per_atom": 77, "band_gap_eV": 0.0, "band_gap_with_spin_orbit_eV": 0.0, "magnetic_order": "none"}, "notes_on_the_results": {"notes": ["When HSE06 is made self-consistent with spin–orbit coupling, there is still no gap."]}, "run_times": {"this_property": ["HSE06 single point with band energies (5 atoms, 144 k-points, bands at 6 k-points): 22 s on 16 vCPUs (AMD EPYC).", "r²SCAN+SOC single point with band energies (5 atoms, 243 k-points, with a search for the band edges over many further k-points): 9 s on 16 vCPUs (AMD EPYC).", "HSE06+SOC single point with band energies (5 atoms, 144 k-points, bands at 2 k-points): 2.7 min on 16 vCPUs (AMD EPYC).", "r²SCAN single point, 2 runs (5 atoms): 6 s (72 k-points) and 12 s (845 k-points) on 4 vCPUs (AMD EPYC).", "r²SCAN single point with band energies (5 atoms, 400 k-points, bands at 235 k-points): 14 s on 4 vCPUs (AMD EPYC).", "Together these used 53 vCPU-minutes."]}}